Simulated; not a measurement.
{"material": "amorphous SiO₂/largely crystalline HfO₂ with an oxide layer of 50% Gd and 50% Zr", "family": "dipole layers between amorphous silica and largely crystalline hafnia", "design": {"dopant": "Gd", "codopant": "Zr", "share": 50}, "added_cations_1e14_per_cm2": {"Gd": 3.63, "Zr": 3.63}, "method": "Learned potentials made this structure. NEP89 quenched the two films, and PET-MAD relaxed them, and then, with every mass set to 25 u, melted the middle of the stack at 5000 K, held it at 3200 K for 4.5 ps, cooled it to 1400 K in 9 ps and then to 100 K, and relaxed it. r²SCAN in VASP at 420 eV (PAW, Γ point, dipole correction) then relaxed it for up to 12 steps, towards 0.12 eV/Å. Atoms tagged 0 stayed where the potentials put them, and those tagged 2 moved as one body. A threshold shift is the vacuum step of a blank, which is the same stack with a layer of HfO₂, less this stack's. The learned potential is poor for open 4f shells, so it melted Y in place of Gd, and only the DFT relaxation tells the two apart. There Gd is trivalent, with its 4f electrons held in the core, so their levels are left out of the gap. Our DFT code has no PAW file of Eu, Gd or Yb with 4f in the core, so VASP calculated these cells. The undoped ones are our DFT code's.", "check_against_measurements": "This method missed its check: for six elements, differences between mean shifts were 0.32 V off, where 0.25 was allowed and predicting no change gives 0.44. That supports a large change's direction, and not its size. The other quantities are unchecked. Measured with Gd alone, in other stacks: about −0.35 V from a cap of unknown dose, though +0.11 V without the gate's silicon overlayer (Caraveo-Frescas et al., Applied Physics Letters, 2012). No measured shift was compared for Zr.", "limits": "There is no silicon channel, gate metal or fixed charge, and the layer was put at the interface by hand. The potentials have no explicit long-range electrostatics. PET-MAD's energies favour large dipoles more than r²SCAN's do, so it probably exaggerates differences between layers. The slab's free faces can set its gap. The melt's height is fixed by an assumed volume for each oxide, which the added thickness mostly repeats.", "note": "This is one small glass. Its step scatters from glass to glass by 0.6 to 1.2 V, depending on the layer, so only the mean of many is a prediction. A state's shares are of its weight inside VASP's PAW spheres, and another division would give other shares.", "zero_of_the_shifts": "The blank only adds HfO₂ to HfO₂, which should shift nothing, yet its vacuum step lies 0.26 ± 0.05 V from that of the stack with no layer, for an unknown cause. So the zero of these shifts is unsure by about that much, and those from the blank were mostly more negative than the measured ones. This layer's mean shift is negative from the blank and positive from the stack with no layer, so the calculation doesn't show which way it moves a threshold.", "threshold_shift_of_all_cells_V": {"mean": -0.202, "standard_error": 0.063, "cells": 128, "mean_from_the_stack_with_no_layer": 0.063}, "r2SCAN": {"vacuum_step_hafnia_less_silica_eV": -1.88, "slab_gap_eV": 4.031, "highest_filled_state_shares": {"Si": 0.0, "O": 0.92, "Hf": 0.02, "Gd": 0.05, "Zr": 0.01}, "lowest_empty_state_shares": {"Si": 0.0, "O": 0.14, "Hf": 0.82, "Gd": 0.0, "Zr": 0.04}, "threshold_shift_V": 0.097, "largest_force_left_eV_per_angstrom": 0.368, "dopants": {"Gd": {"effective_coordination_number": 5.46, "oxygen_bond_angstrom": 2.304, "share_of_its_oxygens_on_Si": 0.5, "share_of_its_oxygens_on_Hf": 0.5}, "Zr": {"effective_coordination_number": 5.04, "oxygen_bond_angstrom": 2.088, "share_of_its_oxygens_on_Si": 0.48, "share_of_its_oxygens_on_Hf": 0.48}}, "Si_O_Si_bridges": 40, "oxygens_on_one_Si": 16, "O_O_bonds": 0}, "structure_from_the_learned_potentials": {"cell_angstrom": [10.5, 10.5, 30.0], "elements": "Si Si Si O O Si O Si O O O O O Si O Si O Si O O O Si O O Si O O O O O Si Si Si O Si Si O Si O O O O Si O Si O O O O O Si Si O O O Si Si O O O Si O O Si O O O O O O O O O O Hf O Hf Hf Hf O O Hf O O O O O O Hf Hf O Hf Hf O O Hf Hf O O Hf Hf Hf O O O Hf O Hf O Hf Hf O O O O O Hf O O Hf O O O O O O O O O O Hf O O O O O Hf O O Hf O O O Hf O Gd O Gd O Zr O O Gd O Zr O O Zr O O O O Zr O O Gd", "tags": "0111111110000101010111011111001000110011111001111100000000010000100101112111222211211221122121221212212121112212111211221111212112112221212222211111111111111111111111", "positions_angstrom": [[6.223, 4.49, 6.862], [6.244, 4.694, 9.863], [8.194, 2.611, 11.03], [2.29, 2.466, 12.118], [8.192, 9.923, 14.237], [1.107, 5.63, 11.252], [0.293, 5.009, 12.478], [7.539, 0.501, 15.347], [2.707, 5.713, 11.645], [4.187, 0.811, 6.211], [7.568, 8.087, 6.313], [6.368, 3.982, 8.39], [7.666, 4.291, 6.114], [3.01, 8.481, 15.778], [9.73, 7.758, 7.794], [3.645, 1.604, 12.16], [4.166, 2.169, 8.406], [8.402, 3.326, 15.442], [9.373, 4.705, 8.049], [8.705, 2.874, 12.501], [3.342, 0.276, 13.06], [2.334, 9.532, 13.106], [4.89, 8.663, 6.666], [3.301, 9.947, 16.412], [8.246, 8.238, 14.488], [4.93, 7.359, 11.132], [7.036, 6.094, 10.396], [6.746, 9.121, 10.846], [3.679, 10.112, 8.505], [10.27, 10.38, 7.522], [7.284, 10.301, 9.808], [9.988, 9.17, 8.536], [6.169, 7.696, 7.122], [6.127, 0.39, 8.687], [6.329, 7.622, 10.338], [3.798, 6.321, 10.595], [9.416, 6.224, 5.765], [9.2, 7.764, 6.26], [9.357, 3.168, 10.045], [0.569, 7.124, 10.897], [3.011, 8.466, 14.145], [0.874, 9.914, 13.726], [1.673, 8.172, 10.3], [8.571, 9.499, 9.213], [10.389, 3.931, 9.061], [8.412, 7.182, 13.316], [7.778, 1.092, 10.64], [6.854, 3.598, 10.882], [2.868, 7.263, 9.623], [4.75, 2.422, 13.041], [9.216, 4.729, 6.418], [3.746, 9.859, 6.885], [6.428, 7.874, 8.746], [5.076, 3.48, 6.256], [2.205, 9.547, 6.344], [0.645, 10.102, 6.189], [0.906, 2.618, 6.519], [0.977, 9.071, 9.156], [0.717, 1.18, 5.717], [4.653, 5.088, 9.966], [3.995, 2.358, 6.785], [5.842, 6.102, 6.824], [2.51, 2.918, 6.393], [4.596, 0.791, 9.168], [4.319, 1.056, 10.74], [0.59, 2.769, 8.139], [10.373, 3.712, 5.842], [2.219, 8.993, 11.576], [10.183, 8.895, 5.494], [6.874, 7.925, 15.294], [5.044, 5.066, 17.072], [4.235, 7.533, 16.377], [9.764, 4.61, 22.684], [4.574, 8.349, 20.27], [2.32, 1.408, 16.86], [8.186, 3.459, 17.024], [1.015, 0.475, 22.977], [6.264, 8.383, 24.074], [2.76, 3.137, 24.076], [6.264, 9.857, 22.685], [4.285, 3.073, 20.033], [9.882, 1.888, 20.425], [6.263, 1.885, 22.492], [3.156, 4.168, 14.807], [4.432, 0.71, 20.869], [4.512, 1.84, 24.449], [1.014, 1.845, 24.45], [6.649, 3.583, 19.446], [6.066, 1.855, 20.364], [9.763, 3.139, 24.077], [2.765, 9.86, 22.691], [9.721, 7.309, 20.394], [6.26, 3.136, 24.076], [6.42, 8.489, 18.212], [1.014, 7.093, 24.45], [9.767, 8.388, 24.078], [4.85, 4.743, 19.12], [2.764, 1.887, 22.491], [9.924, 8.391, 18.45], [4.513, 0.473, 22.976], [4.511, 5.722, 22.97], [7.939, 10.005, 18.72], [6.267, 7.134, 22.487], [4.618, 5.897, 20.808], [8.009, 1.84, 24.448], [0.971, 9.734, 19.054], [9.819, 5.935, 18.897], [2.673, 1.911, 20.296], [8.014, 7.09, 24.443], [1.013, 5.726, 22.974], [6.366, 7.412, 20.401], [1.01, 4.287, 24.503], [9.554, 3.499, 19.328], [1.05, 5.9, 20.771], [1.121, 3.15, 20.694], [4.512, 4.281, 24.498], [0.938, 4.523, 19.131], [0.942, 8.419, 20.63], [9.77, 1.889, 22.493], [2.764, 8.386, 24.076], [6.237, 0.565, 18.836], [8.089, 10.345, 16.738], [9.601, 8.273, 15.458], [7.969, 1.049, 20.794], [8.012, 4.283, 24.499], [8.037, 8.624, 20.322], [9.766, 9.86, 22.69], [6.444, 6.068, 18.88], [2.893, 5.548, 18.886], [6.263, 4.607, 22.684], [2.76, 7.213, 20.306], [8.215, 6.192, 16.947], [4.515, 7.088, 24.443], [2.762, 7.137, 22.49], [9.774, 7.139, 22.49], [1.921, 2.869, 18.286], [8.012, 5.722, 22.972], [1.022, 0.59, 20.792], [2.76, 4.609, 22.688], [8.013, 0.472, 22.977], [4.516, 9.53, 24.501], [8.012, 9.532, 24.502], [1.016, 9.535, 24.506], [8.124, 4.717, 18.531], [1.083, 1.744, 15.273], [4.425, 9.636, 18.455], [9.618, 4.171, 14.783], [1.33, 3.427, 13.772], [8.052, 6.04, 20.869], [10.326, 0.041, 15.267], [2.665, 0.513, 18.782], [0.768, 10.317, 16.969], [2.912, 5.57, 16.468], [2.515, 8.39, 18.698], [5.054, 2.933, 14.895], [0.965, 4.778, 9.876], [1.701, 7.549, 16.186], [6.239, 6.935, 16.858], [0.819, 5.222, 17.096], [6.118, 1.133, 15.212], [4.042, 2.183, 16.445], [7.003, 3.842, 14.71], [10.211, 6.958, 16.96], [9.721, 0.474, 19.003], [8.724, 1.687, 15.154], [8.596, 5.009, 13.025]]}, "structure_after_r2SCAN": {"cell_angstrom": [10.5, 10.5, 30.0], "elements": "Si Si Si O O Si O Si O O O O O Si O Si O Si O O O Si O O Si O O O O O Si Si Si O Si Si O Si O O O O Si O Si O O O O O Si Si O O O Si Si O O O Si O O Si O O O O O O O O O O Hf O Hf Hf Hf O O Hf O O O O O O Hf Hf O Hf Hf O O Hf Hf O O Hf Hf Hf O O O Hf O Hf O Hf Hf O O O O O Hf O O Hf O O O O O O O O O O Hf O O O O O Hf O O Hf O O O Hf O Gd O Gd O Zr O O Gd O Zr O O Zr O O O O Zr O O Gd", "tags": "0111111110000101010111011111001000110011111001111100000000010000100101112111222211211221122121221212212121112212111211221111212112112221212222211111111111111111111111", "positions_angstrom": [[6.223, 4.49, 6.862], [6.289, 4.661, 9.883], [8.274, 2.519, 11.013], [2.228, 2.322, 11.988], [8.102, 9.762, 14.107], [1.094, 5.629, 11.253], [0.218, 4.978, 12.427], [7.479, 0.349, 15.229], [2.697, 5.674, 11.641], [4.187, 0.811, 6.211], [7.568, 8.087, 6.313], [6.368, 3.982, 8.39], [7.666, 4.291, 6.114], [2.966, 8.24, 15.579], [9.73, 7.758, 7.794], [3.62, 1.531, 12.118], [4.166, 2.169, 8.406], [8.309, 3.162, 15.295], [9.373, 4.705, 8.049], [8.893, 2.691, 12.467], [3.333, 0.23, 13.085], [2.389, 9.433, 13.016], [4.89, 8.663, 6.666], [3.254, 9.704, 16.23], [8.137, 8.079, 14.324], [4.92, 7.312, 11.116], [7.049, 6.084, 10.386], [6.734, 9.098, 10.845], [3.679, 10.112, 8.505], [10.27, 10.38, 7.522], [7.266, 10.268, 9.795], [9.988, 9.17, 8.536], [6.169, 7.696, 7.122], [6.127, 0.39, 8.687], [6.324, 7.601, 10.336], [3.8, 6.255, 10.586], [9.416, 6.224, 5.765], [9.2, 7.764, 6.26], [9.383, 3.116, 10.011], [0.604, 7.14, 10.917], [3.082, 8.284, 13.955], [0.912, 9.709, 13.657], [1.714, 8.139, 10.245], [8.571, 9.499, 9.213], [10.389, 3.931, 9.061], [8.266, 7.098, 13.086], [7.755, 1.051, 10.632], [7.001, 3.632, 10.94], [2.875, 7.174, 9.577], [4.721, 2.39, 12.955], [9.216, 4.729, 6.418], [3.746, 9.859, 6.885], [6.428, 7.874, 8.746], [5.076, 3.48, 6.256], [2.205, 9.547, 6.344], [0.645, 10.102, 6.189], [0.906, 2.618, 6.519], [0.977, 9.071, 9.156], [0.717, 1.18, 5.717], [4.69, 5.004, 10.031], [3.995, 2.358, 6.785], [5.842, 6.102, 6.824], [2.51, 2.918, 6.393], [4.596, 0.791, 9.168], [4.335, 0.987, 10.738], [0.59, 2.769, 8.139], [10.373, 3.712, 5.842], [2.321, 9.0, 11.461], [10.183, 8.895, 5.494], [6.787, 7.702, 15.138], [5.004, 4.718, 16.758], [4.18, 7.31, 16.251], [9.704, 4.233, 22.429], [4.506, 7.932, 20.039], [2.278, 1.11, 16.683], [8.033, 3.238, 16.873], [0.955, 0.098, 22.722], [6.204, 8.006, 23.819], [2.7, 2.76, 23.821], [6.204, 9.48, 22.43], [4.226, 2.693, 19.774], [9.831, 1.558, 20.189], [6.203, 1.508, 22.236], [3.016, 3.907, 14.612], [4.385, 0.345, 20.618], [4.452, 1.463, 24.194], [0.954, 1.468, 24.194], [6.574, 3.263, 19.257], [6.01, 1.517, 20.125], [9.704, 2.762, 23.821], [2.705, 9.483, 22.436], [9.663, 6.989, 20.171], [6.201, 2.759, 23.821], [6.429, 8.141, 18.079], [0.954, 6.716, 24.195], [9.707, 8.011, 23.823], [4.767, 4.36, 18.851], [2.704, 1.51, 22.236], [9.838, 8.084, 18.252], [4.453, 0.096, 22.721], [4.451, 5.345, 22.714], [7.908, 9.684, 18.557], [6.207, 6.757, 22.232], [4.55, 5.486, 20.567], [7.95, 1.464, 24.192], [0.92, 9.396, 18.842], [9.77, 5.62, 18.694], [2.605, 1.571, 20.078], [7.955, 6.713, 24.188], [0.953, 5.35, 22.718], [6.318, 7.05, 20.162], [0.95, 3.91, 24.248], [9.481, 3.18, 19.122], [0.995, 5.535, 20.544], [1.053, 2.806, 20.48], [4.452, 3.904, 24.242], [0.855, 4.182, 18.917], [0.882, 8.059, 20.41], [9.71, 1.512, 22.238], [2.704, 8.009, 23.821], [6.206, 0.239, 18.626], [8.019, 10.125, 16.595], [9.486, 8.042, 15.293], [7.917, 0.661, 20.544], [7.952, 3.906, 24.244], [7.986, 8.262, 20.155], [9.706, 9.483, 22.434], [6.31, 5.716, 18.646], [2.835, 5.188, 18.655], [6.203, 4.23, 22.429], [2.699, 6.836, 20.062], [8.139, 5.92, 16.789], [4.455, 6.711, 24.188], [2.702, 6.76, 22.234], [9.714, 6.762, 22.235], [1.806, 2.516, 18.112], [7.952, 5.345, 22.717], [0.963, 0.247, 20.571], [2.7, 4.232, 22.433], [7.953, 0.095, 22.721], [4.456, 9.153, 24.246], [7.952, 9.155, 24.247], [0.956, 9.158, 24.251], [8.047, 4.444, 18.409], [0.986, 1.516, 15.188], [4.387, 9.307, 18.256], [9.493, 4.094, 14.7], [1.119, 3.184, 13.608], [7.985, 5.652, 20.598], [10.263, -0.181, 15.131], [2.588, 0.178, 18.587], [0.722, 10.007, 16.801], [2.821, 5.329, 16.248], [2.434, 8.03, 18.482], [4.974, 2.838, 14.836], [0.952, 4.807, 9.855], [1.629, 7.32, 15.902], [6.174, 6.638, 16.66], [0.741, 4.953, 16.912], [6.084, 1.031, 15.075], [3.96, 1.986, 16.35], [6.949, 3.698, 14.519], [10.114, 6.668, 16.741], [9.687, 0.143, 18.795], [8.672, 1.525, 15.055], [8.442, 4.895, 12.867]]}, "run_times": ["melt and quench of 2 cells with the learned potential PET-MAD, 64 runs (166 atoms): 2,068 to 4,930 s each on 4 vCPUs (AMD EPYC, Intel Xeon).", "r²SCAN relaxation in VASP, 128 runs (166 atoms): 1,004 to 11,550 s each on 16 vCPUs (AMD EPYC, Intel Xeon).", "HSE06 single point in VASP, 4 runs (166 atoms): 1,607 to 2,056 s each on 16 vCPUs (AMD EPYC, Intel Xeon)."]}